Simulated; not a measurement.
{"formula": "Cm3CoAl3Ge2", "space_group": "P-62m", "property": "plasma frequency and Fermi velocity", "method": {"name": "r²SCAN", "program": "The DFT code and BoltzTraP2 26.3.1", "known_error": "In our tests on 28 metals, its plasma frequencies missed the measured ones by 13% in the median and were mostly too high, most of all in the magnets Fe and FeSn, at 1.7 and 2.6 times the measured."}, "notes": ["BoltzTraP2 interpolated the bands from 126 irreducible k-points. The sums over the Fermi surface are at 300 K, without spin–orbit coupling. The plasma frequency is Drude's, unscreened. All electrons are taken to have one mean free path λ, which isn't calculated. Correlations that make electrons heavier are left out.", "In reality an actinide's 5f bands are much changed by spin–orbit coupling and by correlation, which are left out, so these figures are only a rough guide wherever those bands reach the Fermi level.", "These are the figures of the magnetic order that is given, and can change much with that order.", "The remaining notes are on the crystal's structure and ground state.", "Nearly all the compounds of Cm from which the hull is built are copies of like elements' compounds, so a missing competing phase is likelier than usual.", "r²SCAN puts the magnetic metals Cr, Fe and Co too low in energy beside many of their compounds, so one that has been made can seem unstable, most of all where that element is among its competing phases.", "r²SCAN can give a metal moments that are too large, or that the real one lacks, and can choose the wrong order."], "caution": "The crystal's structure or ground state is in some doubt; see the notes after the results.", "values": {"plasma_frequency_eV": 2.32, "rms_fermi_velocity_1e5_m_per_s": 3.45, "resistivity_times_mean_free_path_1e-16_ohm_m2": 36.0, "lowest_plasma_frequency_eV": 2.14, "highest_plasma_frequency_eV": 2.4, "resistivity_times_mean_free_path_along_best_axis_1e-16_ohm_m2": 35.2, "resistivity_times_mean_free_path_along_worst_axis_1e-16_ohm_m2": 37.8, "spin_polarisation_of_current_percent": 67}, "structure": {"cell": {"a": 7.001, "c": 4.217}, "sites": [["Cm", "3f", 0.4024, 0, 0], ["Co", "1a", 0, 0, 0], ["Al", "3g", 0.7765, 0, 0.5], ["Ge", "2d", "1/3", "2/3", 0.5]], "relaxed_in": "r²SCAN", "starting_structure": "a calculated one, made by putting other elements into a structure from the Materials Project or the Crystallography Open Database, with its cell estimated from like compounds, by learned potentials and a fit to DFT's volumes"}, "ground_state": {"method": "r²SCAN", "program": "dft", "energy_above_hull_meV_per_atom": 11, "magnetic_order": "ferromagnetic", "kind_of_order_is_decided_in_this_method": false}, "notes_on_the_results": {"notes": ["The plasma frequency is 2.40 eV in the ab plane and 2.14 along c, with a root mean square of 2.32.", "The resistivity times λ is 35.2 × 10⁻¹⁶ Ω m² in the ab plane and 37.8 along c, with a harmonic mean of 36.0.", "The mean plasma frequency is 2.12 eV for the majority spin and 0.94 eV for the minority spin, which add in squares. In these sums the two spins have 0.27 and 0.08 states per eV and atom, with root-mean-square velocities of 3.58 and 2.95 × 10⁵ m/s. With one relaxation time, the current's spin polarisation is 67%, in favour of the majority spin.", "The remaining notes are on the crystal's structure and ground state.", "The magnetic order is undecided, since the lowest states are too close to rank with confidence."]}, "run_times": {"this_property": ["r²SCAN single point with band energies, 3 runs (9 atoms, 588 k-points, spin-polarised): from 58 s (bands at 48 k-points) to 2.8 min (bands at 320 k-points) on 16 vCPUs (Intel Xeon), summing to 4.9 min.", "BoltzTraP2, band interpolation and Boltzmann transport, 2 runs (9 atoms, 11 bands): 5 s (48 irreducible k-points) and 7 s (126 irreducible k-points) on 4 vCPUs (AMD EPYC).", "Together these used 80 vCPU-minutes."]}}